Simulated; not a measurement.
{"formula": "BaCuO2", "space_group": "R-3m", "property": "electronic permittivity and Born charges", "method": {"name": "HSE06 perturbation theory, with the ions held, on the structure from r²SCAN, in its magnetic order and averaged over that order's domains", "program": "dft", "known_error": "In our tests of HSE06 on 15 magnetic insulators, beside four in which it gave no value or didn't finish, the electronic permittivity was typically 6% from the measured one, and no crystal's mean error was much over 10%, except in two compounds of Eu, whose values were 20 and 51% too high."}, "notes": ["HSE06, or a U, can also open a gap in a crystal that is really a metal, and an insulator's response then doesn't apply to it.", "The indices and the reflectance, at normal incidence, hold well below the gap and above the vibrations, and the polarisability is by Clausius and Mossotti's relation. A single permittivity is a mean over directions, and the single index and the reflectance follow from the mean electronic permittivity. The principal indices are listed lowest first, and the birefringence is their spread.", "Tensors have x along a and y in the plane of a and b, and a Born tensor is that of the atom at its site's listed position, with a row for each direction of the field.", "The structure's stability wasn't tested in HSE06.", "The remaining notes are on the crystal's structure and ground state.", "Without a U, r²SCAN can turn an insulating oxide or halide with moments into a metal.", "r²SCAN can give a metal moments that are too large, or that the real one lacks, and can choose the wrong order."], "caution": "Some of these results are doubtful; see the notes after them.", "values": {"electronic_permittivity": 3.88, "refractive_index": 1.97, "principal_refractive_indices": [1.706, 1.706, 2.414], "birefringence": 0.709, "reflectance_below_the_gap": 0.107, "electronic_polarisability_Å3_per_formula_unit": 10.3, "electronic_permittivity_tensor": [[2.91, 0, 0], [0, 2.91, 0], [0, 0, 5.83]], "born_charges_e": [{"site": "Ba", "mean": 2.99, "tensor": [[2.8, 0, 0], [0, 2.8, 0], [0, 0, 3.38]]}, {"site": "Cu", "mean": 1.12, "tensor": [[0.21, 0, 0], [0, 0.21, 0], [0, 0, 2.94]]}, {"site": "O", "mean": -2.06, "tensor": [[-1.51, 0, 0], [0, -1.51, 0], [0, 0, -3.16]]}]}, "structure": {"cell": {"a": 4.17, "c": 17.509}, "sites": [["Ba", "3a", 0, 0, 0], ["Cu", "3b", 0, 0, 0.5], ["O", "6c", 0, 0, 0.4018]], "relaxed_in": "r²SCAN", "starting_structure": "a calculated one from the Alexandria database"}, "ground_state": {"method": "r²SCAN", "program": "dft", "energy_above_hull_meV_per_atom": 182, "magnetic_order": "ferromagnetic", "kind_of_order_is_decided_in_this_method": false}, "notes_on_the_results": {"notes": ["The crystal has no gap in r²SCAN, and a separate run found one of 1.60 eV in HSE06.", "Where the gap without exact exchange is narrow or closed, as it is here, HSE06's electronic permittivity can be far off.", "The remaining notes are on the crystal's structure and ground state.", "The crystal lies 182 meV per atom above another structure of this formula, one from the Materials Project in space group Cmcm.", "The magnetic order is undecided, since the lowest states are too close to rank with confidence.", "A distortion to a lower symmetry strains the crystal by up to 1.8% and shifts atoms by up to 0.03 Å, which is averaged out in the structure that is given."]}, "run_times": {"this_property": ["HSE06 single point (4 atoms, 98 k-points, spin-polarised): 19 s on 16 vCPUs (Intel Xeon).", "HSE06 DFPT permittivity and Born charges with their ground state (4 atoms, 98 k-points, further k-points of its own for the field's response, spin-polarised): 3.8 min on 16 vCPUs (Intel Xeon).", "Together these used 65 vCPU-minutes."]}}